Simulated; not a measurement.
{"property": "core-level binding energies and their shifts (XPS)", "surface": "AlN(10-10), with one NH₂ on each top Al and one H on each top N", "species": "TiCl4 (titanium tetrachloride), adsorbed whole. Its Ti is bonded to 2 N of the surface. It accepts 4 hydrogen bonds.", "structure_from": "r²SCAN+rVV10 in our DFT code relaxed it, after a search with a learned potential. It's the lowest structure found in which the adsorbate stays whole, and its reactions, which may lead lower, weren't searched for. In that functional it lies at -1.71 eV from the clean slab and the free adsorbate.", "series": ["Core levels after adsorption of the compounds MCl4 on AlN(10-10), with one NH₂ on each top Al and one H on each top N, changing the central atom M", "Core levels after adsorption of TiCl4 on AlN(10-10), changing how the surface is ended"], "slab": "The slab was cut from the bulk crystal, with 4 bilayers and the same ending on its back. That and the lowest 2 bilayers are held. The best arrangements from annealing with the learned potential PET-MAD-S were at most 0.01 eV lower in DFT. Here its cell has 48 Al, 60 N, 36 H, Ti and 4 Cl in all, on 0.93 nm², which makes 1.08 of the added species per nm².", "definition": "A binding energy is the energy that takes one electron out of that atom's core shell, with the other electrons relaxed and the nuclei held, as in the main line of an X-ray photoelectron spectrum (XPS). It counts from the clean face's vacuum level, with the substrate's own lines held where they are on the clean face, as spectra are aligned in practice. A measured spectrum counts from the sample's Fermi level, and so lies several eV lower, so it's the distances between the lines here, the substrate's included, that compare with one. A shift is this line less the other, so that a positive one is a higher binding energy. Its initial-state part is the change in the depth of the shell's Kohn–Sham level without a hole, and its final-state part is the rest, which is negative where the hole is better screened. Satellites, multiplets and vibrations are left out.", "method": "Plane-wave PAW DFT in VASP 6.6.1, in r²SCAN, HSE06 and PBEsol, all on that one structure, with a cutoff of 450 eV, real-space projectors, Gaussian smearing of 0.05 eV, the Γ point, and the Coulomb kernel cut off across the vacuum. The PAW files are Al_GW, N_GW, H, Ti_sv and Cl_GW. Each energy is the difference of two self-consistent total energies, with and without the hole (ΔSCF). The hole is spherical and has no spin, and the rest of the core is frozen. The runs have no spin. The electron leaves the slab. Our own classical correction turns the thin slab, with a hole in every cell, into a thick solid with one hole. It treats the hole as a charge in a layered dielectric (after Komsa and Pasquarello, Phys. Rev. Lett. 110, 095505, 2013), whose permittivity is the slab's own answer to a field in r²SCAN. With a hole the bands' fillings are held, with few or no empty bands, so VASP's warnings of too few bands and of their order are expected. The energy is minimised until a step gains under 3 meV, or for at most 16 steps (twice, if those still gain over 30), in PBEsol from the ground state's orbitals, and then in each other functional from the last one's. That aims at the state which grows out of the ground state, though where the hole pulls an empty level down, electrons can drift into it. Charges are Bader's, from critic2, and count the hole's own. They're only a rough guide to a shift, since a hole makes its atom's basin swell, and the border between two atoms of one element moves easily. So a species' gain of Bader electrons overstates what the hole draws from the slab, most of all where its atom is bonded to the surface. A bond here is a distance within about 0.4 Å of the sum of two covalent radii.", "scale": "The calculation gives only differences, so each functional is made to match one measured line of each element, which no shift depends on: Ti 2p3/2 at 453.8 eV from the Fermi level in titanium (as given by the X-Ray Data Booklet), with HSE06 made to match r²SCAN on TiCl4 gas instead; Cl 2p3/2 at 207.39 eV in HCl gas (as given by Beach, 1985); N 1s at 405.52 eV in NH3 gas (as given by Jana and Herbert, 2023); Al 2p3/2 at 72.7 eV from the Fermi level in aluminium (as given by Preobrajenski et al., 2021), with HSE06 made to match r²SCAN on AlCl3 gas instead. ", "known_errors": "Our lab check was on OH, water and small molecules on oxides, half of them on TiO₂. r²SCAN missed 14 measured shifts between two lines of one element in one sample by 0.30 eV on average, or 11% of their mean size (HSE06 by 0.31 eV and PBEsol by 0.29 eV), and by 1.1 at most, and had the right sign in 14 of the 14 of 0.2 eV or more. It missed 4 distances between lines of unlike elements by 0.34 eV on average, or 0.16% (HSE06 by 0.26 eV and PBEsol by 0.53 eV), and by 0.5 at most. That met our own marks. It had no case like this one, with such a species on this sort of substrate, so these values' errors may be larger. A transition metal's own line in a compound is less sure: r²SCAN missed 6 measured shifts of Ti, Cr, Fe and Co between gases by 0.45 eV on average, or 18% (HSE06 by 0.30 eV). The scale of Ti and Al is set in a metallic crystal, and carries over to other materials less well. On such scales r²SCAN's binding energies of gases were off from measurements by -0.1 to +0.1 eV for Sn, -1.2 to -0.3 eV for Ti, -1.1 to -0.3 eV for Cr, +0.3 to +0.4 eV for Fe and +0.2 to +0.9 eV for Co (at most 0.3%), and no other element was tested. A distance between such a line and another element's has that error too, and shifts between like compounds should be surer. On the molecules by which we chose the PAW files, r²SCAN's shifts differed on average from those of all-electron PySCF, whose whole core relaxes, by 0.09 eV for Ti (3%; 3 molecules; 0.10 eV in the final-state part alone), 0.09 eV for Cl (3%; 7 molecules; 0.03 eV in the final-state part alone), 0.04 eV for N (1%; 8 molecules; 0.02 eV in the final-state part alone) and 0.15 eV for Al (6%; 6 molecules; 0.09 eV in the final-state part alone). In tests on a few insulators and semiconductors, a line moved by 0.03 eV on average and 0.16 at most with the holes twice as far apart, at the same coverage (21 holes, in PBEsol); by 0.03 eV on average and 0.10 at most with a thicker slab (9 holes, in PBEsol); by 0.01 eV on average and 0.08 at most with a finer k-mesh (15 holes, in PBEsol); by 0.03 eV on average and 0.13 at most with a cutoff of 600 eV and exact projectors (9 holes, in r²SCAN). Between our thin slabs of one compound, the distance of the substrate's own lines from each other varies by up to about 0.4 eV (0.7 in SrTiO₃). No shift of a surface species from a free molecule was checked against measurements, and such a one also has the error of the face's vacuum level. The lines are for this coverage, and include the field of the species in the other cells. In three PBEsol tests outside metals, a quarter of the coverage moved a line by 0.14 to 0.37 eV, or 14 to 27% of the species' change to the vacuum level. A line also depends on its structure: bonds 0.02 Å shorter moved one molecule's Hf 4f by 0.22 eV.", "substrate": {"about": "Its own lines are of a hole on one atom near the clean slab's middle, which is only 6 Å under its outermost atoms, moved by their initial-state shifts to the mean of that element's atoms there.", "binding_energy_eV": {"Al 2p3/2": {"r²SCAN": 77.44, "HSE06": 77.36, "PBEsol": 77.21}, "N 1s": {"r²SCAN": 400.87, "HSE06": 400.94, "PBEsol": 400.94}}, "electronic_permittivity_in_the_slab's_middle_in_r²SCAN": 4.1, "change_of_the_vacuum_level_from_the_clean_face's_in_r²SCAN_eV": 2.02}, "lines": [{"line": "Ti 2p3/2", "atom": "Ti1", "which_is": "Ti in TiCl4, bonded to 4 Cl, and to 2 N of the surface", "atoms_like_it_with_itself": 1, "bond_lengths_ang": {"Cl": [2.24, 2.24, 2.32, 2.34], "surface N": [2.23, 2.25]}, "height_over_the_clean_face's_outermost_heavy_atom_ang": 1.7, "doubt": "Its energy was slow to settle, probably as electrons drifted into a level that the hole pulls down. So every functional's value may include some or all of that transfer, and a measured line may be split, or lie higher. ", "binding_energy_eV": {"r²SCAN": 461.77, "HSE06": 461.65, "PBEsol": 461.37}, "shifts": [{"from": "free TiCl4's Ti bonded to 4 Cl", "eV": {"r²SCAN": -3.18, "HSE06": -3.31, "PBEsol": -3.19}, "initial-state_part_in_r²SCAN_eV": -1.51, "final-state_part_in_r²SCAN_eV": -1.67}], "in_r²SCAN": {"bader_charge_without_and_with_the_hole_e": [2.09, 1.8], "species'_gain_of_bader_electrons_with_the_hole": 0.54, "correction_for_the_hole's_images_already_included_eV": 4.15}}, {"line": "Cl 2p3/2", "atom": "Cl2", "which_is": "Cl in TiCl4, bonded to Ti", "atoms_like_it_with_itself": 4, "bond_lengths_ang": {"Ti": [2.24]}, "height_over_the_clean_face's_outermost_heavy_atom_ang": 3.1, "binding_energy_eV": {"r²SCAN": 202.36, "HSE06": 202.4, "PBEsol": 202.38}, "shifts": [{"from": "free TiCl4's Cl bonded to Ti", "eV": {"r²SCAN": -3.66, "HSE06": -3.66, "PBEsol": -3.65}, "initial-state_part_in_r²SCAN_eV": -2.48, "final-state_part_in_r²SCAN_eV": -1.18}], "in_r²SCAN": {"bader_charge_without_and_with_the_hole_e": [-0.54, 0.08], "species'_gain_of_bader_electrons_with_the_hole": 0.22, "range_of_the_like_atoms'_initial-state_shifts_from_this_one_eV": [0.0, 0.15], "correction_for_the_hole's_images_already_included_eV": 4.37}}, {"line": "N 1s", "atom": "N3", "which_is": "surface N bonded to 2 H and Al, and to Ti of the species", "atoms_like_it_with_itself": 2, "bond_lengths_ang": {"H": [1.02, 1.02], "Al": [1.88], "species Ti": [2.25]}, "height_over_the_clean_face's_outermost_heavy_atom_ang": 0.1, "binding_energy_eV": {"r²SCAN": 402.52, "HSE06": 402.57, "PBEsol": 402.45}, "shifts": [{"from": "the substrate's own line", "eV": {"r²SCAN": 1.65, "HSE06": 1.64, "PBEsol": 1.51}, "initial-state_part_in_r²SCAN_eV": 0.9, "final-state_part_in_r²SCAN_eV": 0.75}], "in_r²SCAN": {"bader_charge_without_and_with_the_hole_e": [-1.53, -1.41], "correction_for_the_hole's_images_already_included_eV": 4.05}}], "agreement_of_the_functionals": {"shifts_whose_sign_they_agree_on": 3, "shifts_whose_sign_they_disagree_on": 0, "their_mean_span": "0.09 eV, or 3% of the shifts' mean size"}, "clean_face's_top_atoms'_binding_energies_in_r²SCAN_eV": ["N bonded to 2 H and Al, 0.0 Å deep: 401.86", "N bonded to H and 3 Al, 1.8 Å deep: 401.85", "N bonded to 4 Al, 2.7 Å deep: 400.91"], "structure": {"about": "In Å, with z along the outward normal. The atoms with lines are numbered, and the rest of the species and the slab's nearest atoms follow.", "cell_ang": [[10.556, 0.0, 0.0], [-4.685, 8.773, 0.0], [0.0, 0.0, 27.0]], "atoms": ["Ti1 0.00 0.00 0.00", "Cl2 1.61 0.62 1.43", "N3 -1.48 -0.63 -1.57", "Cl -0.98 2.09 -0.25", "Cl 0.95 -2.07 -0.52", "Cl -1.49 -0.79 1.48", "H -1.57 -1.61 -1.30", "H -2.29 -0.19 -1.14", "Al -1.65 -0.36 -3.43", "N 1.34 0.78 -1.60", "H 3.14 -3.12 -0.95", "H -0.26 -2.84 -2.52", "H 4.11 -4.40 -1.16", "H 1.45 1.71 -1.18", "H 2.35 -1.43 -2.53", "H -3.57 -1.96 -0.96", "H 2.23 0.34 -1.40", "H -0.01 2.99 -2.54", "H -2.82 3.72 -1.31", "H -2.75 1.68 -2.58", "N -2.54 1.30 -3.52", "H -4.39 3.67 -0.99", "N -0.01 -0.17 -4.32", "N -4.05 -2.47 -1.69", "N -2.74 -1.61 -4.32", "N 3.71 -3.60 -1.63", "H 3.61 2.02 -0.88", "N -0.20 -3.11 -3.51", "N -3.71 3.44 -1.70", "N 2.54 -1.64 -3.51"]}, "run_times": ["the ground state of a slab in VASP, in PBEsol and then r²SCAN and then HSE06, with its answer to a field (149 atoms): 1,245 s on 16 vCPUs (AMD EPYC).", "a core hole of a slab in VASP, in PBEsol and then r²SCAN and then HSE06, 3 runs (149 atoms): 732 to 2,504 s each on 16 vCPUs (AMD EPYC, Intel Xeon)."]}